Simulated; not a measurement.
{"formula": "Nb3Mn8Si", "space_group": "P3m1", "property": "electric field gradients and quadrupole couplings", "method": {"name": "r²SCAN", "program": "dft", "known_error": "In our tests on 74 crystals, none a known magnet or with a U, 83 quadrupole couplings lay typically 10% from the measured ones, but small ones can be far off, and in four salts with nearly degenerate d orbitals Fe's Mössbauer splittings were mostly 1.6 to 3 times too large."}, "notes": ["The gradients are for atoms at rest. Vzz is the tensor's principal value of largest size. A coupling is the size of eQVzz/h, for the isotope's tabulated quadrupole moment Q (Stone, IAEA, INDC(NDS)-0833, 2021). A site's number counts its element's sites in the structure's order.", "The remaining notes are on the crystal's structure and ground state.", "r²SCAN can give a metal moments that are too large, or that the real one lacks, and can choose the wrong order."], "caution": "The crystal's structure or ground state is in some doubt; see the notes after the results.", "structure": {"cell": {"a": 4.924, "c": 7.883}, "sites": [["Nb", "1a", 0, 0, 0], ["Nb", "1a", 0, 0, 0.3704], ["Nb", "1b", "1/3", "2/3", 0.5158], ["Mn", "1c", "2/3", "1/3", 0.4266], ["Mn", "1c", "2/3", "1/3", 0.9322], ["Mn", "3d", 0.494, 0.506, 0.1792], ["Mn", "3d", 0.8375, 0.1625, 0.6861], ["Si", "1b", "1/3", "2/3", 0.8704]], "relaxed_in": "r²SCAN", "starting_structure": "a calculated one from the Materials Project"}, "values": {"sites": {"Nb1": {"Vzz_1e21_V_per_m2": -6.46, "asymmetry": 0.65, "Vzz_axis": "towards a neighbouring Nb", "isotope": "93Nb", "quadrupole_coupling_size_MHz": 50.0, "highest_NQR_line_MHz": 8.04}, "Nb2": {"Vzz_1e21_V_per_m2": -1.43, "asymmetry": 0.25, "Vzz_axis": "towards a neighbouring Mn", "isotope": "93Nb", "quadrupole_coupling_size_MHz": 11.0, "highest_NQR_line_MHz": 1.83}, "Nb3": {"Vzz_1e21_V_per_m2": 3.87, "asymmetry": 0.65, "Vzz_axis": "towards a neighbouring Si", "isotope": "93Nb", "quadrupole_coupling_size_MHz": 29.9, "highest_NQR_line_MHz": 4.81}, "Mn1": {"Vzz_1e21_V_per_m2": -1.43, "asymmetry": 0.1, "isotope": "55Mn", "quadrupole_coupling_size_MHz": 11.4, "highest_NQR_line_MHz": 3.42}, "Mn2": {"Vzz_1e21_V_per_m2": -5.18, "asymmetry": 0.16, "isotope": "55Mn", "quadrupole_coupling_size_MHz": 41.3, "highest_NQR_line_MHz": 12.3}, "Mn3": {"Vzz_1e21_V_per_m2": 3.76, "asymmetry": 0.49, "isotope": "55Mn", "quadrupole_coupling_size_MHz": 30.0, "highest_NQR_line_MHz": 8.63}, "Mn4": {"Vzz_1e21_V_per_m2": -4.38, "asymmetry": 0.66, "isotope": "55Mn", "quadrupole_coupling_size_MHz": 34.9, "highest_NQR_line_MHz": 9.78}, "Si": {"Vzz_1e21_V_per_m2": -1.83, "asymmetry": 0.78}}}, "ground_state": {"method": "r²SCAN", "program": "dft", "energy_above_hull_meV_per_atom": 150, "magnetic_order": "antiferromagnetic"}, "notes_on_the_results": {"notes": ["By Löwdin's projections, Nb1's d orbitals hold 4.53 electrons, and dxy + dx²−y² − (dxz + dyz)/2 − dz² is −0.16, with z along the axis of Vzz; Nb2's d orbitals hold 4.45 electrons, and dxy + dx²−y² − (dxz + dyz)/2 − dz² is −0.05, with z along the axis of Vzz; Nb3's d orbitals hold 4.46 electrons, and dxy + dx²−y² − (dxz + dyz)/2 − dz² is +0.09, with z along the axis of Vzz. These counts move charge from anions to cations, so they compare only between sites with like neighbours, and to about 0.03 electron. A positive imbalance makes Vzz more positive, but uneven p orbitals, which aren't counted, often outweigh it.", "At Mn1, Mn2, Mn3, Mn4 and Si, a coarser mesh of k-points may change the gradient by up to a quarter, or by 0.04 × 10²¹ V/m² where it is small.", "The gradients are those of the magnetic state, whose order, uneven filling of the orbitals or slight distortion can give a site a gradient or an asymmetry that the structure's symmetry forbids. Where it makes a site's atoms differ, the largest is given. Vzz runs from −4.38 to −4.19 at Mn4. An NQR line leaves out the hyperfine field of that order, which would split it.", "The remaining notes are on the crystal's structure and ground state.", "A non-collinear magnetic order, of which none was calculated, is likely to be lower.", "In its magnetic order, a distortion strains the crystal by up to 1.0% and shifts atoms by up to 0.09 Å, which is averaged out in the structure that is given."]}, "run_times": {"this_property": ["r²SCAN single point with electric field gradients, 2 runs (24 atoms, spin-polarised): 1.9 min (288 k-points) and 13 min (648 k-points) on 16 vCPUs (AMD EPYC).", "r²SCAN single point (24 atoms, 288 k-points, spin-polarised): 2.0 min on 16 vCPUs (AMD EPYC).", "Together these used 4.5 vCPU-hours."]}}